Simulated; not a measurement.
{"formula": "CsV5Se8", "space_group": "C2/m", "property": "magnetic moments under pressure", "method": {"name": "r²SCAN, from cells of slightly less and more volume with the shape and atoms relaxed, at 0 K", "program": "dft", "known_error": "In our tests of r²SCAN on three strongly magnetic metals, the net moment's fall with pressure was within 12% of the measured one in two of them, but three times too small in YFe₂, and in 29 crystals whose d ln m/d ln V was 1 or more, another meta-GGA found no magnetic order in half, and typically differed by a factor of two in the rest."}, "notes": ["r²SCAN can give V, Cr or Mn moments that are too large, or that the real metal lacks, and may then make it far too soft. In one test, on ten metals in which a third or more of the atoms were of those elements and had at least 1 μB, three bulk moduli were 24 to 43% below the measured ones, and the rest within 18%.", "The remaining notes are on the crystal's structure and ground state.", "Without a U, r²SCAN can turn an insulating sulfide or selenide with moments into a metal, as r²SCAN did GaV₄S₈ in our tests, though most such metals had no gap in HSE06 either.", "r²SCAN can give a metal moments that are too large, or that the real one lacks, and can choose the wrong order.", "r²SCAN's large moments on V made several metals' volumes over 5% too large in our tests."], "caution": "Some of these results are doubtful; see the notes after them.", "values": {"log_moment_slope_with_log_volume": 0.27, "hydrostatic_bulk_modulus_GPa": 52.4}, "structure": {"cell": {"a": 18.707, "b": 3.689, "c": 9.27, "beta": 103.65}, "sites": [["Cs", "2a", 0, 0, 0], ["V", "2d", 0, 0.5, 0.5], ["V", "4i", 0.1525, 0, 0.4959], ["V", "4i", 0.2063, 0, 0.8363], ["Se", "4i", 0.0713, 0, 0.6677], ["Se", "4i", 0.2605, 0, 0.3473], ["Se", "4i", 0.3321, 0, 0.0105], ["Se", "4i", 0.4101, 0, 0.6675]], "relaxed_in": "r²SCAN", "starting_structure": "a calculated one from the Materials Project"}, "ground_state": {"method": "r²SCAN", "program": "dft", "energy_above_hull_meV_per_atom": 4, "magnetic_order": "ferromagnetic"}, "notes_on_the_results": {"notes": ["With 2% less and more volume (steps of 0.02 in ln V), and the shape and atoms relaxed, in the same magnetic order, the pressure changes by +1.10 and −0.99 GPa, which is a bulk modulus of 52.4 GPa. Each 1% of volume changes a by 0.30%, b by 0.29% and c by 0.46%, and the angles too.", "The integral of the spin density's size, which is 0.88 μB per atom, changes by −0.54% when squeezed and by +0.54% when stretched, so d ln m/d ln V is 0.27. The net moment doesn't change.", "Its elastic constants didn't settle whether the structure is mechanically stable, and these results are for it with its symmetry kept."]}, "run_times": {"this_property": ["r²SCAN relaxation in a fixed cell, 7 runs (14 atoms, 360 k-points, spin-polarised): from 80 s (3 steps) to 2.5 min (5 steps) on 16 vCPUs (AMD EPYC), summing to 14 min."]}}